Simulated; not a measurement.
{"formula": "RbMnSn2I8", "space_group": "P-1", "property": "electric field gradients and quadrupole couplings", "method": {"name": "r²SCAN+U+rVV10 (U = 1.7 eV on Mn)", "program": "dft", "known_error": "In our tests on 74 crystals, none a known magnet or with a U, 83 quadrupole couplings lay typically 10% from the measured ones, but small ones can be far off, and in four salts with nearly degenerate d orbitals Fe's Mössbauer splittings were mostly 1.6 to 3 times too large."}, "notes": ["The gradients are for atoms at rest. Vzz is the tensor's principal value of largest size. A coupling is the size of eQVzz/h, for the isotope's tabulated quadrupole moment Q (Stone, IAEA, INDC(NDS)-0833, 2021). A site's number counts its element's sites in the structure's order.", "Spin–orbit coupling is left out, which can move the gradients at and beside Sn and I. In our tests it moved some heavy elements' by next to nothing, and Bi's in Bi₂Se₃ by over half.", "The gradients are those of the magnetic state, whose order, uneven filling of the orbitals or slight distortion can give a site a gradient or an asymmetry that the structure's symmetry forbids. Where it makes a site's atoms differ, the largest is given. An NQR line leaves out the hyperfine field of that order, which would split it.", "The remaining notes are on the crystal's structure and ground state.", "In our tests on five chlorides and bromides, the gap in r²SCAN with a U was up to 1.5 eV too narrow.", "r²SCAN+U+rVV10 can choose the wrong magnetic order, or give one to a crystal that really has none."], "caution": "Some of these results are doubtful; see the notes after them.", "structure": {"cell": {"a": 7.384, "b": 14.559, "c": 9.29, "alpha": 87.58, "beta": 73.05, "gamma": 93.2}, "sites": [["Rb", "2i", 0.0066, 0.7477, 0.9926], ["Mn", "2i", 0.0014, 0.7498, 0.5008], ["Sn", "2i", 0.4528, 0.9601, 0.255], ["Sn", "2i", 0.465, 0.4554, 0.256], ["I", "2i", 0.179, 0.6158, 0.6292], ["I", "2i", 0.188, 0.1141, 0.627], ["I", "2i", 0.1962, 0.879, 0.6291], ["I", "2i", 0.2119, 0.363, 0.6336], ["I", "2i", 0.2363, 0.027, 0.0346], ["I", "2i", 0.2365, 0.5264, 0.0397], ["I", "2i", 0.3408, 0.7692, 0.2218], ["I", "2i", 0.3489, 0.2653, 0.2187]], "relaxed_in": "r²SCAN+U+rVV10 (U = 1.7 eV on Mn)", "starting_structure": "a calculated one from the Alexandria database"}, "values": {"sites": {"Rb": {"Vzz_1e21_V_per_m2": -2.28, "asymmetry": 0.03, "isotope": "87Rb", "quadrupole_coupling_size_MHz": 7.35, "highest_NQR_line_MHz": 3.67}, "Mn": {"Vzz_1e21_V_per_m2": -2.92, "asymmetry": 0.81, "isotope": "55Mn", "quadrupole_coupling_size_MHz": 23.3, "highest_NQR_line_MHz": 6.35}, "Sn1": {"Vzz_1e21_V_per_m2": -9.07, "asymmetry": 0.76}, "Sn2": {"Vzz_1e21_V_per_m2": -8.9, "asymmetry": 0.89}, "I1": {"Vzz_1e21_V_per_m2": 33.6, "asymmetry": 0.63, "Vzz_axis": "towards a neighbouring Mn", "isotope": "127I", "quadrupole_coupling_size_MHz": 559, "highest_NQR_line_MHz": 157}, "I2": {"Vzz_1e21_V_per_m2": 45.7, "asymmetry": 0.71, "Vzz_axis": "at 30° to its shortest bond (to Mn)", "isotope": "127I", "quadrupole_coupling_size_MHz": 760, "highest_NQR_line_MHz": 211}, "I3": {"Vzz_1e21_V_per_m2": 35.6, "asymmetry": 0.38, "Vzz_axis": "at 32° to its shortest bond (to Mn)", "isotope": "127I", "quadrupole_coupling_size_MHz": 593, "highest_NQR_line_MHz": 173}, "I4": {"Vzz_1e21_V_per_m2": 32.1, "asymmetry": 0.49, "Vzz_axis": "at 28° to its shortest bond (to Mn)", "isotope": "127I", "quadrupole_coupling_size_MHz": 534, "highest_NQR_line_MHz": 153}, "I5": {"Vzz_1e21_V_per_m2": -28.6, "asymmetry": 0.9, "Vzz_axis": "at 89° to its shortest bond (to Sn)", "isotope": "127I", "quadrupole_coupling_size_MHz": 476, "highest_NQR_line_MHz": 128}, "I6": {"Vzz_1e21_V_per_m2": 29.3, "asymmetry": 0.88, "Vzz_axis": "at 22° to its shortest bond (to Sn)", "isotope": "127I", "quadrupole_coupling_size_MHz": 488, "highest_NQR_line_MHz": 132}, "I7": {"Vzz_1e21_V_per_m2": 35.4, "asymmetry": 0.69, "Vzz_axis": "towards a neighbouring Sn", "isotope": "127I", "quadrupole_coupling_size_MHz": 589, "highest_NQR_line_MHz": 164}, "I8": {"Vzz_1e21_V_per_m2": 35.4, "asymmetry": 0.66, "Vzz_axis": "towards a neighbouring Sn", "isotope": "127I", "quadrupole_coupling_size_MHz": 589, "highest_NQR_line_MHz": 165}}}, "ground_state": {"method": "r²SCAN+U+rVV10", "program": "dft", "energy_above_hull_meV_per_atom": 105, "magnetic_order": "antiferromagnetic"}, "notes_on_the_results": {"notes": ["By Löwdin's projections, I2's p orbital along the axis of Vzz holds 1.57 electrons, and the two across it 1.87 each on average; I3's p orbital along the axis of Vzz holds 1.64 electrons, and the two across it 1.87 each on average; I8's p orbital along the axis of Vzz holds 1.58 electrons, and the two across it 1.89 each on average. These counts move charge from anions to cations, so they compare only between sites with like neighbours, and to about 0.03 electron. In our tests such counts followed large changes of a gradient, but not always those of about 10%.", "Where the asymmetry is near 1, Vzz's sign and axis say little.", "The remaining notes are on the crystal's structure and ground state.", "The crystal's relaxation began in space group P-1 with 12 atoms in the primitive cell, and didn't keep that symmetry.", "The electrons with a U may settle in several states, and this is the lowest that a search found in this cell.", "The ground state's band edges weren't searched for again with spin–orbit coupling, so its gap with that may be too wide."]}, "run_times": {"this_property": ["r²SCAN+U+rVV10 single point with electric field gradients (48 atoms, 72 k-points, spin-polarised): 7.5 min on 32 vCPUs (Intel Xeon).", "r²SCAN+U+rVV10 single point (48 atoms, 72 k-points, spin-polarised): 11 min on 32 vCPUs (Intel Xeon).", "Together these used 9.9 vCPU-hours."]}}